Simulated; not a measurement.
{"formula": "NaTl2MoF6", "space_group": "Fm-3m", "property": "orbital make-up of the electronic states", "method": {"name": "r²SCAN+U (U = 2.7 eV on Mo), with Löwdin's projections of the states", "program": "our DFT code", "known_error": "In our tests on eleven compounds of Cr to Ni, VASP's U, which acts on other orbitals than our DFT code's, gave the d states 1 to 9 points more of the valence edge, in one made the lowest empty state another band's, and moved the d states' centre up by up to 0.4 eV and the anion's p down by up to 0.6 in the five where those were compared, while another choice of orbitals often changes a share by 10 to 60% of itself."}, "notes": ["Our DFT code projects the states on free atoms' orbitals, made orthogonal by Löwdin's method, and our own script averages over energy, so counts and shares are approximate.", "A shell's centre is the mean energy of the middle 80% of its filled states, over all its element's atoms, and its marks are the means around their 10% and 90% points. Its count includes its share of the bonds, so a formally empty shell has one too.", "What a shell has below the lowest energy that is counted, as in the 2s bands of N, O and F, is left out, so its count can be short.", "Energies are from the valence-band top, and states are counted down to −12 eV, or −17 for Tl 6s. A shell may have gaps between its marks, so its centre is a mean and needn't be a level. Weight in a distant band can pull a mark far out, and the centre too.", "The U lowers the filled states of the shell that it acts on and raises the empty ones, so these figures depend on its size.", "The shares of the highest filled and the lowest empty state are means over any states that are degenerate with them. Those within 0.3 eV can differ, since a flatter band nearby can outweigh that state.", "The rest of the states lies in shells that aren't named, such as most elements' outer s, or in no orbital, as between the atoms. Most metals' empty p shells aren't projected on, so their neighbours' counts and shares take in part of that weight.", "These states are calculated without spin–orbit coupling, which would split Tl 6p.", "The remaining notes are on the crystal's structure and ground state.", "The gap in r²SCAN+U may be too narrow, but a U on Mo or W can also open a gap in a crystal that is really a metal.", "r²SCAN+U can choose the wrong magnetic order, or give one to a crystal that really has none."], "caution": "The crystal's structure or ground state is in some doubt; see the notes after the results.", "structure": {"cell": {"a": 8.615}, "sites": [["Na", "4a", 0, 0, 0], ["Tl", "8c", 0.25, 0.25, 0.25], ["Mo", "4b", 0.5, 0.5, 0.5], ["F", "24e", 0.2605, 0, 0]], "relaxed_in": "r²SCAN+U (U = 2.7 eV on Mo)", "starting_structure": "a measured one from the Crystallography Open Database"}, "values": {"filled_shells": {"Tl 6s": {"electrons_per_atom": 1.9, "centre_eV": -3.43, "lower_mark_eV": -5.9, "upper_mark_eV": -2.0}, "Tl 6p": {"electrons_per_atom": 0.4, "centre_eV": -4.43, "lower_mark_eV": -5.6, "upper_mark_eV": -2.5}, "Mo 4d": {"electrons_per_atom": 3.9, "centre_eV": -2.43, "lower_mark_eV": -5.8, "upper_mark_eV": 0.0}, "F 2p": {"electrons_per_atom": 5.6, "centre_eV": -4.16, "lower_mark_eV": -5.5, "upper_mark_eV": -2.9}}, "shares_within_0.3_eV_of_the_valence_band_top_percent": {"Mo 4d": 67, "F 2p": 30, "Tl 6p": 1, "the rest": 1}, "shares_within_0.3_eV_of_the_conduction_band_bottom_percent": {"Tl 6p": 77, "Mo 4d": 6, "F 2p": 2, "Tl 6s": 1, "the rest": 15}, "shares_of_the_highest_filled_state_percent": {"Mo 4d": 67, "F 2p": 32, "the rest": 1}, "shares_of_the_lowest_empty_state_percent": {"Tl 6p": 76, "Mo 4d": 6, "F 2p": 1, "the rest": 16}, "other_spins_edge_below_the_valence_band_top_eV": 1.8, "other_spins_edge_above_the_conduction_band_bottom_eV": 0.13, "top_and_bottom_have_opposite_spins": false}, "ground_state": {"method": "r²SCAN+U", "program": "our DFT code", "energy_above_hull_meV_per_atom": 0, "magnetic_order": "ferromagnetic", "kind_of_order_is_decided_in_this_method": false}, "notes_on_the_results": {"notes": ["The remaining notes are on the crystal's structure and ground state.", "The magnetic order is undecided, since the lowest states are too close to rank with confidence."]}, "run_times": {"this_property": ["Our DFT code, r²SCAN+U single point with density of states (10 atoms, 5×5×5 k-mesh, 11×11×11 k-mesh for the density of states, spin-polarised): 13 s on 16 vCPUs (AMD EPYC)."]}}